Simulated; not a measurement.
{"formula": "Li2NbO3", "space_group": "C2/m", "property": "spin–orbit splittings at the band edges", "method": {"name": "r²SCAN with spin–orbit coupling", "program": "dft", "known_error": "In our tests on 11 semiconductors with no atom heavier than tellurium, r²SCAN's split-off energies were typically 5% under the measured ones (in Carrier and Wei, arXiv:cond-mat/0403409), while its gaps are usually too narrow, and its spin splittings have had only one test against measurement (Sakano et al., arXiv:1205.3005)."}, "notes": ["The bands, and so the gap, were made self-consistent with spin–orbit coupling, with no atom moved.", "The crystal has an inversion, which with time reversal keeps every level twofold, so no band's spins are split.", "Coordinates of k are in the reciprocal axes of the conventional cell."], "values": {"r²SCAN_gap_without_the_coupling_eV": 0.77, "r²SCAN_gap_with_the_coupling_eV": 0.77, "valence_top_at": "zone-boundary point k = (0, 0, 0.5)", "conduction_bottom_at": "zone-boundary point k = (0.5, 0.5, −0.5)", "valence_spin_splitting_meV": 0, "valence_spin_splitting_coefficient_α_eV_Å": 0, "conduction_spin_splitting_meV": 0, "conduction_spin_splitting_coefficient_α_eV_Å": 0}, "structure": {"cell": {"a": 5.215, "b": 8.829, "c": 5.223, "beta": 107.83}, "sites": [["Li", "2a", 0, 0, 0], ["Li", "2d", 0, 0.5, 0.5], ["Li", "4g", 0, 0.3435, 0], ["Nb", "4h", 0, 0.1494, 0.5], ["O", "4i", 0.2538, 0, 0.7631], ["O", "8j", 0.237, 0.1733, 0.2733]], "relaxed_in": "r²SCAN", "starting_structure": "a calculated one from the Open Quantum Materials Database"}, "ground_state": {"method": "r²SCAN", "program": "dft", "energy_above_hull_meV_per_atom": 76, "magnetic_order": "none"}, "notes_on_the_results": {"notes": ["Without the coupling, neither edge is a threefold level that lies clear of the other bands, so no split-off energy is given.", "The remaining notes are on the crystal's structure and ground state.", "At its size, the gap in r²SCAN is typically 20 to 40% too narrow, by our tests, and can be under half the real one."]}, "run_times": {"this_property": ["r²SCAN+SOC single point with band energies (12 atoms, 135 k-points, with a search for the band edges over many further k-points): 11 s on 16 vCPUs (AMD EPYC)."]}}